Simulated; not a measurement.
{"formula": "Y6NbO12", "space_group": "R-3", "property": "Bader charges", "method": {"name": "r²SCAN, with Bader's analysis of the density", "program": "our DFT code", "known_error": "In our tests on over 100 crystals, our DFT code's and VASP's mean charges of an element differed by 0.01 e in the median, and by about 0.3 e at most, in perchlorates, where our DFT code's match a calculation with all the electrons."}, "notes": ["Sites are numbered by element in the order of the structure's list, and are given only where an element's atoms differ by 0.05 e or more.", "A range is over the atoms of one site, which the magnetic order or its distortion makes unlike.", "A Bader charge is not an oxidation state: in a salt it's usually smaller, and in an alloy it also counts how the atoms share the space.", "Our own script averages the atoms' charges, and gives any maximum of the density on a bond between two like atoms of a non-metal or metalloid to those atoms.", "The remaining notes are on the crystal's structure and ground state.", "Where the moments lie on non-metals, the gap in r²SCAN can be far narrower than a hybrid functional's.", "r²SCAN can choose the wrong magnetic order, or give one to a crystal that really has none."], "caution": "The crystal's structure or ground state is in some doubt; see the notes after the results.", "structure": {"cell": {"a": 9.787, "c": 9.3}, "sites": [["Y", "18f", 0.0515, 0.2609, 0.6499], ["Nb", "3a", 0, 0, 0], ["O", "18f", 0.0402, 0.2255, 0.3996], ["O", "18f", 0.0405, 0.1925, 0.8894]], "relaxed_in": "r²SCAN", "starting_structure": "a calculated one from the Alexandria database"}, "values": {"mean_charges_e": {"Y": 2.24, "Nb": 2.89, "O": -1.36}, "charges_of_unlike_sites_e": {"O1": {"from": -1.43, "to": -1.19}, "O2": -1.37}, "mean_basin_volumes_Å3": {"Y": 12.4, "Nb": 9.1, "O": 14.5}}, "ground_state": {"method": "r²SCAN", "program": "our DFT code", "energy_above_hull_meV_per_atom": 25, "magnetic_order": "antiferromagnetic"}, "notes_on_the_results": {"notes": ["The remaining notes are on the crystal's structure and ground state.", "In its magnetic order, a distortion strains the crystal by up to 2.1% and shifts atoms by up to 0.09 Å, which is averaged out in the structure that is given."]}, "run_times": {"this_property": ["Our DFT code, r²SCAN single point with Bader charges (38 atoms, 216 k-points, spin-polarised): 1.7 min on 16 vCPUs (AMD EPYC)."]}}